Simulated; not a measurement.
{"formula": "Sr2Pt2Zn3", "space_group": "C2/m", "property": "orbital make-up of the electronic states", "method": {"name": "r²SCAN, with Löwdin's projections of the states", "program": "our DFT code", "known_error": "In our tests on 61 crystals, our DFT code and VASP agreed within 0.05 eV on a centre and 1 point on a share nine times in ten, but another choice of orbitals often changes a share by 10 to 60% of itself, and typically moves a centre by 0.1 eV, or by 0.3 for an early metal's d and 0.7 for a metal's p."}, "notes": ["Our DFT code projects the states on free atoms' orbitals, made orthogonal by Löwdin's method, and our own script averages over energy, so counts and shares are approximate.", "A shell's centre is the mean energy of the middle 80% of its filled states, over all its element's atoms, and its marks are the means around their 10% and 90% points. Its count includes its share of the bonds, so a formally empty shell has one too.", "In our tests against measurement (in arXiv:1505.05245 and arXiv:2007.11150), r²SCAN put the d states of Zn and Cd 1.6 to 3.2 eV too high.", "Energies are from the Fermi level, and states are counted down to −12 eV, or −17 for Zn 3d. A shell may have gaps between its marks, so its centre is a mean and needn't be a level. Weight in a distant band can pull a mark far out, and the centre too.", "Densities of states are of both spins, and are converged to about 5%, except beside narrow peaks and in dips. Those at the Fermi level are averaged over about 0.1 eV, so beside a steep edge they take in its tail.", "The empty d shell of Sr is projected on for the shares, and not for the counts.", "The d shell of Sr is wide enough to take in part of the neighbours' states, so its weight at the Fermi level can be too high.", "These states are calculated without spin–orbit coupling, which would split Pt 5d."], "caution": "Some of these results are doubtful; see the notes after them.", "structure": {"cell": {"a": 11.006, "b": 4.135, "c": 7.491, "beta": 117.19}, "sites": [["Sr", "4i", 0.3624, 0, 0.2336], ["Pt", "4i", 0.3685, 0, 0.7966], ["Zn", "2a", 0, 0, 0], ["Zn", "4i", 0.1607, 0, 0.434]], "relaxed_in": "r²SCAN", "starting_structure": "a calculated one from the Alexandria database"}, "values": {"filled_shells": {"Pt 5d": {"electrons_per_atom": 9.5, "centre_eV": -3.17, "lower_mark_eV": -4.8, "upper_mark_eV": -2.1}, "Zn 3d": {"electrons_per_atom": 10.0, "centre_eV": -7.3, "lower_mark_eV": -7.6, "upper_mark_eV": -6.9}}, "states_at_the_fermi_level_per_eV_per_atom": 0.4, "mean_states_per_eV_per_atom_in_ranges_from_the_fermi_level": {"−1.5 to 0 eV": 0.38, "−0.3 to 0 eV": 0.41, "0 to 0.3 eV": 0.37, "0 to 1.5 eV": 0.45}, "shares_at_the_fermi_level_percent": {"Sr 4d": 37, "Pt 5d": 12, "Zn 3d": 1, "the rest": 50}, "states_at_the_fermi_level_per_eV_per_atom_of_its_element": {"Sr 4d": 0.52, "Pt 5d": 0.17, "Zn 3d": 0.008}}, "ground_state": {"method": "r²SCAN", "program": "our DFT code", "energy_above_hull_meV_per_atom": 17, "magnetic_order": "none"}, "notes_on_the_results": {"notes": ["Within 1.5 eV of the Fermi level the density of states, per eV and atom and averaged over about 0.1 eV, is highest (0.71) at +1.45 eV. Within 1.5 eV of the Fermi level it is lowest (0.32) at −1.25 eV.", "The rest of the states lies in shells that aren't named, such as most elements' outer s, or in no orbital, as between the atoms. At the Fermi level it is so large that the named shells are a poor description. Most metals' empty p shells aren't projected on, so their neighbours' counts and shares take in part of that weight."]}, "run_times": {"this_property": ["Our DFT code, r²SCAN single point with density of states, 2 runs (7 atoms, 10×10×10 k-mesh, 18×18×18 k-mesh for the density of states): 70 to 83 s each on 16 vCPUs (AMD EPYC).", "Of these, the runs added for the analysis of the shells (methods run: r²SCAN) used 19 vCPU-minutes.", "Of these, the runs added for the analysis of the Fermi level (methods run: r²SCAN) used 22 vCPU-minutes.", "A calculation may also rest on runs that weren't added for it."]}}